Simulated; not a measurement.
{"formula": "MnAl2(PO4)2(OH)2·8H2O", "space_group": "P-1", "property": "electric field gradients and quadrupole couplings", "method": {"name": "r²SCAN+U (U = 1.7 eV on Mn)", "program": "dft", "known_error": "In our tests on 74 crystals, none a known magnet or with a U, 83 quadrupole couplings lay typically 10% from the measured ones, but small ones can be far off, and in four salts with nearly degenerate d orbitals Fe's Mössbauer splittings were mostly 1.6 to 3 times too large."}, "notes": ["The gradients are for atoms at rest. Vzz is the tensor's principal value of largest size. A coupling is the size of eQVzz/h, for the isotope's tabulated quadrupole moment Q (Stone, IAEA, INDC(NDS)-0833, 2021). A site's number counts its element's sites in the structure's order.", "The gradients are those of the magnetic state, whose order, uneven filling of the orbitals or slight distortion can give a site a gradient or an asymmetry that the structure's symmetry forbids. Where it makes a site's atoms differ, the largest is given. An NQR line leaves out the hyperfine field of that order, which would split it.", "Our tests had no ²H. Where water or a CH₃, NH₃ or NH₄ group turns, a measured coupling is an average, and can be far smaller.", "The remaining notes are on the crystal's structure and ground state.", "In our tests on oxides of divalent Mn or Ni, the gap in r²SCAN with a U was mostly too narrow, by up to 1.8 eV.", "r²SCAN+U can choose the wrong magnetic order, or give one to a crystal that really has none."], "caution": "Some of these results are doubtful; see the notes after them.", "structure": {"cell": {"a": 5.234, "b": 6.934, "c": 10.328, "alpha": 96.74, "beta": 101.66, "gamma": 110.38}, "sites": [["Mn", "1a", 0, 0, 0], ["Al", "1f", 0.5, 0, 0.5], ["Al", "1h", 0.5, 0.5, 0.5], ["H", "2i", 0.0855, 0.6537, 0.813], ["H", "2i", 0.09, 0.5769, 0.264], ["H", "2i", 0.1682, 0.6726, 0.5116], ["H", "2i", 0.1941, 0.4059, 0.9505], ["H", "2i", 0.3158, 0.4951, 0.72], ["H", "2i", 0.3055, 0.9306, 0.2064], ["H", "2i", 0.3247, 0.4239, 0.1029], ["H", "2i", 0.3901, 0.3022, 0.6712], ["H", "2i", 0.463, 0.0153, 0.8713], ["P", "2i", 0.0123, 0.9222, 0.6636], ["O", "2i", 0.0848, 0.51, 0.8026], ["O", "2i", 0.0937, 0.905, 0.8123], ["O", "2i", 0.129, 0.2988, 0.4274], ["O", "2i", 0.1872, 0.9579, 0.352], ["O", "2i", 0.2609, 0.331, 0.0155], ["O", "2i", 0.2856, 0.0439, 0.6244], ["O", "2i", 0.3317, 0.9225, 0.1147], ["O", "2i", 0.3559, 0.7095, 0.497], ["O", "2i", 0.4574, 0.4582, 0.682]], "relaxed_in": "r²SCAN+U (U = 1.7 eV on Mn)", "starting_structure": "a calculated one from the Materials Project"}, "values": {"sites": {"Mn": {"Vzz_1e21_V_per_m2": 1.72, "asymmetry": 0.76, "isotope": "55Mn", "quadrupole_coupling_size_MHz": 13.7, "highest_NQR_line_MHz": 3.78}, "Al1": {"Vzz_1e21_V_per_m2": -1.53, "asymmetry": 0.86, "Vzz_axis": "towards a neighbouring O", "isotope": "27Al", "quadrupole_coupling_size_MHz": 5.41, "highest_NQR_line_MHz": 1.47}, "Al2": {"Vzz_1e21_V_per_m2": 2.07, "asymmetry": 0.99, "isotope": "27Al", "quadrupole_coupling_size_MHz": 7.33, "highest_NQR_line_MHz": 1.94}, "H1": {"Vzz_1e21_V_per_m2": 3.07, "asymmetry": 0.12, "isotope": "2H", "quadrupole_coupling_size_MHz": 0.212, "highest_NQR_line_MHz": 0.166}, "H2": {"Vzz_1e21_V_per_m2": 4.1, "asymmetry": 0.08, "isotope": "2H", "quadrupole_coupling_size_MHz": 0.283, "highest_NQR_line_MHz": 0.218}, "H3": {"Vzz_1e21_V_per_m2": 3.72, "asymmetry": 0.1, "isotope": "2H", "quadrupole_coupling_size_MHz": 0.257, "highest_NQR_line_MHz": 0.199}, "H4": {"Vzz_1e21_V_per_m2": 3.49, "asymmetry": 0.14, "isotope": "2H", "quadrupole_coupling_size_MHz": 0.241, "highest_NQR_line_MHz": 0.189}, "H5": {"Vzz_1e21_V_per_m2": 2.74, "asymmetry": 0.1, "isotope": "2H", "quadrupole_coupling_size_MHz": 0.19, "highest_NQR_line_MHz": 0.147}, "H6": {"Vzz_1e21_V_per_m2": 3.34, "asymmetry": 0.12, "isotope": "2H", "quadrupole_coupling_size_MHz": 0.231, "highest_NQR_line_MHz": 0.181}, "H7": {"Vzz_1e21_V_per_m2": 4.16, "asymmetry": 0.11, "isotope": "2H", "quadrupole_coupling_size_MHz": 0.287, "highest_NQR_line_MHz": 0.223}, "H8": {"Vzz_1e21_V_per_m2": 2.72, "asymmetry": 0.15, "isotope": "2H", "quadrupole_coupling_size_MHz": 0.188, "highest_NQR_line_MHz": 0.148}, "H9": {"Vzz_1e21_V_per_m2": 3.39, "asymmetry": 0.13, "isotope": "2H", "quadrupole_coupling_size_MHz": 0.235, "highest_NQR_line_MHz": 0.184}, "P": {"Vzz_1e21_V_per_m2": -0.89, "asymmetry": 0.6}, "O1": {"Vzz_1e21_V_per_m2": -12.6, "asymmetry": 0.91, "isotope": "17O", "quadrupole_coupling_size_MHz": 7.83, "highest_NQR_line_MHz": 2.1}, "O2": {"Vzz_1e21_V_per_m2": 8.7, "asymmetry": 0.16, "isotope": "17O", "quadrupole_coupling_size_MHz": 5.39, "highest_NQR_line_MHz": 1.61}, "O3": {"Vzz_1e21_V_per_m2": 9.77, "asymmetry": 0.4, "isotope": "17O", "quadrupole_coupling_size_MHz": 6.05, "highest_NQR_line_MHz": 1.76}, "O4": {"Vzz_1e21_V_per_m2": 9.51, "asymmetry": 0.3, "isotope": "17O", "quadrupole_coupling_size_MHz": 5.89, "highest_NQR_line_MHz": 1.73}, "O5": {"Vzz_1e21_V_per_m2": -15.3, "asymmetry": 0.7, "isotope": "17O", "quadrupole_coupling_size_MHz": 9.48, "highest_NQR_line_MHz": 2.63}, "O6": {"Vzz_1e21_V_per_m2": 10.0, "asymmetry": 0.44, "isotope": "17O", "quadrupole_coupling_size_MHz": 6.19, "highest_NQR_line_MHz": 1.79}, "O7": {"Vzz_1e21_V_per_m2": -12.8, "asymmetry": 0.77, "isotope": "17O", "quadrupole_coupling_size_MHz": 7.95, "highest_NQR_line_MHz": 2.19}, "O8": {"Vzz_1e21_V_per_m2": 11.0, "asymmetry": 0.86, "isotope": "17O", "quadrupole_coupling_size_MHz": 6.79, "highest_NQR_line_MHz": 1.84}, "O9": {"Vzz_1e21_V_per_m2": -11.0, "asymmetry": 0.73, "isotope": "17O", "quadrupole_coupling_size_MHz": 6.79, "highest_NQR_line_MHz": 1.88}}}, "ground_state": {"method": "r²SCAN+U", "program": "dft", "energy_above_hull_meV_per_atom": 1, "magnetic_order": "ferromagnetic", "kind_of_order_is_decided_in_this_method": false}, "notes_on_the_results": {"notes": ["By Löwdin's projections, Al1's p orbital along the axis of Vzz holds 0.40 electrons, and the two across it 0.41 each on average; Al2's p orbital along the axis of Vzz holds 0.39 electrons, and the two across it 0.41 each on average. These counts move charge from anions to cations, so they compare only between sites with like neighbours, and to about 0.03 electron. In our tests an imbalance of under 0.2 electron followed the gradient poorly.", "Where the asymmetry is near 1, Vzz's sign and axis say little.", "The remaining notes are on the crystal's structure and ground state.", "The magnetic order is undecided, since the lowest states are too close to rank with confidence.", "The gap depends on the order: in r²SCAN+U and on the same k-points, another state, with opposed spins and no net moment, has a gap that is 0.07 eV wider."]}, "run_times": {"this_property": ["r²SCAN+U single point with electric field gradients (41 atoms, 126 k-points, spin-polarised): 47 s on 16 vCPUs (AMD EPYC).", "r²SCAN+U single point (41 atoms, 126 k-points, spin-polarised): 71 s on 16 vCPUs (AMD EPYC).", "Together these used 31 vCPU-minutes."]}}